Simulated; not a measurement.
{"material": "amorphous Si₆₉Y₂₂Al₉ oxide", "family": "silicate glasses and oxynitrides", "design": {"base": "Si", "second": "Al", "second_percent": 9, "third": "Y", "third_percent": 22, "fourth": null, "fourth_percent": 0, "nitrogen": 0}, "nominal_atomic_percent": {"Al": 3.16, "O": 64.85, "Si": 24.25, "Y": 7.73}, "method": "One cell of this glass, which learned potentials quenched from the melt and DFT then relaxed. One cell's values scatter about the glass's. Springs kept the hot anions from pairing. So fast a quench leaves more disorder than a real glass has, and the composition may really crystallise or unmix. VASP then calculated the cells in r²SCAN+rVV10 at one k-point, without spin. A cell counts as relaxed if no force is over 0.15 eV/Å. A learned potential proposes how the ions follow a strain or a field, and directions in which it slides are pinned. That can leave one cell's modulus a fifth too high. The moduli are Voigt's averages, an upper bound. Neighbours are counted within 1.32 times the cation's usual distance to its three nearest anions, and their means are over the cations. The mean bond length averages each kind of bond's median. The formation energy is from the elements' crystals and molecules, whose runs had their own cutoff and k-meshes, with no correction. The electrons' responses are plain r²SCAN's. The spectrum is of independent electrons on a finer mesh, with the empty bands raised by HSE06's shift. Tauc's line is fitted where α is 30,000 to 200,000 per cm, and no gap is given where it ends well below the cells' lowest transitions. The index is at 633 nm, from ε∞ in a finite field, with that spectrum's dispersion.", "check_against_measurements": {"summary": "Against measurements on dense films and bulk glasses of oxides and oxynitrides, this method's mean error, and its root-mean-square error in a change, were: density 1% low and 5% (45 cases); Young's modulus 18% low and 21% (29 cases); index 1% high and 3% (34 cases); dielectric constant κ 3% low and 37% (76 cases); Tauc gap 13% low and 23% (31 cases, and 1 with no value). Over amorphous materials of all sorts, they were 1% high and 2% for 50 bond lengths, and 1% high and 13% for 53 coordination numbers. No formation energy or thermal conductivity was compared.", "properties": {"density": {"bar": "met", "least_change_taken_as_resolved": "12%"}, "Young's modulus": {"bar": "missed, with an error in a change of 21% (23% among films), against a bar of 11% and 64% for predicting no change", "least_change_taken_as_resolved": "26%"}, "refractive index": {"bar": "missed, with an error in a change of 4.1% among films, against a bar of 3.5% and 19% for predicting no change", "least_change_taken_as_resolved": "7%"}, "dielectric constant κ": {"bar": "missed, with an error in a change of 37% (45% among films), against a bar of 15% and 90% for predicting no change", "least_change_taken_as_resolved": "45%"}, "Tauc gap": {"bar": "missed, with an error in a change of 23%, against a bar of 9% and 39% for predicting no change", "least_change_taken_as_resolved": "26%"}, "mean bond length": {"bar": "missed, with an error in a change of 2.7% among films, against a bar of 2% and 22% for predicting no change", "least_change_taken_as_resolved": "4%"}, "mean coordination number": {"bar": "missed, with an error in a change of 13% (15% among films), against a bar of 10% and 69% for predicting no change", "least_change_taken_as_resolved": "17%"}}}, "atoms_in_the_cell": {"Al": 2, "O": 63, "Si": 24, "Y": 8}, "density_g_per_cm3": 3.133, "youngs_modulus_gpa": 83.889, "mean_coordination": 4.735, "mean_bond_length_angstrom": 1.872, "formation_energy_ev_per_atom": -3.144, "static_dielectric_constant": 7.153, "refractive_index": 1.629, "tauc_gap_ev": 6.678, "bulk_modulus_gpa": 55.559, "shear_modulus_gpa": 33.6, "electronic_dielectric_constant": 2.614, "hse06_gap_between_levels_at_gamma_ev": 6.113, "failures": [], "structure_from_the_learned_potential": {"cubic_cell_side_angstrom": 11.003, "positions_angstrom": {"Al": [[9.288, 5.016, 4.618], [3.566, 2.149, 0.354]], "O": [[6.806, 0.878, 10.026], [1.996, 6.12, 1.466], [9.46, 8.231, 7.662], [1.842, 6.598, 3.916], [2.249, 4.266, 4.988], [4.611, 2.896, 1.641], [10.428, 8.62, 4.308], [6.624, 4.799, 2.178], [4.412, 4.557, 7.645], [1.276, 7.614, 10.283], [8.264, 6.41, 4.751], [9.18, 6.156, 9.51], [5.979, 0.287, 1.57], [7.065, 8.475, 6.064], [1.772, 0.97, 9.382], [5.726, 6.589, 5.679], [2.163, 5.423, 9.737], [10.582, 9.717, 10.373], [0.583, 2.428, 2.745], [3.988, 0.396, 10.585], [6.783, 6.721, 0.253], [2.643, 1.051, 1.614], [3.566, 8.07, 2.273], [4.756, 8.213, 7.583], [8.452, 10.666, 0.634], [3.855, 3.025, 9.799], [1.745, 2.873, 0.326], [8.572, 4.317, 0.451], [9.285, 5.099, 2.819], [4.071, 5.558, 3.232], [8.081, 2.735, 2.637], [5.946, 4.595, 9.757], [10.33, 3.72, 9.616], [0.816, 2.053, 5.299], [2.519, 2.54, 7.117], [2.073, 9.206, 4.814], [9.642, 1.078, 9.785], [10.893, 5.582, 0.326], [5.215, 3.599, 3.919], [10.974, 0.768, 0.951], [8.256, 2.635, 8.422], [2.63, 9.675, 8.642], [0.723, 10.967, 3.664], [7.603, 0.239, 7.576], [6.079, 9.402, 10.992], [4.654, 8.942, 4.995], [0.29, 8.454, 1.57], [4.855, 7.13, 9.988], [3.371, 0.092, 6.084], [7.374, 8.115, 9.124], [5.795, 2.345, 8.143], [8.687, 3.503, 5.11], [10.853, 5.724, 4.918], [0.009, 10.346, 6.125], [7.793, 6.206, 7.356], [10.971, 2.089, 7.802], [2.1, 9.849, 0.16], [3.964, 10.852, 3.56], [9.589, 1.219, 4.197], [2.403, 6.541, 6.456], [7.074, 1.313, 4.644], [4.537, 5.256, 0.924], [0.812, 4.533, 6.842]], "Si": [[9.894, 0.064, 10.98], [0.529, 9.704, 4.698], [1.509, 3.265, 6.114], [2.686, 10.742, 9.859], [6.305, 7.962, 10.296], [2.974, 6.659, 2.698], [0.749, 8.913, 0.144], [0.16, 1.441, 3.952], [8.546, 7.192, 8.443], [8.126, 4.256, 2.018], [7.107, 1.449, 8.505], [9.663, 4.956, 10.463], [5.389, 8.195, 6.167], [5.519, 5.749, 10.798], [1.402, 6.101, 10.967], [8.304, 2.219, 4.21], [5.008, 4.39, 2.355], [7.354, 6.818, 5.943], [9.784, 2.357, 8.813], [6.862, 10.883, 0.284], [1.402, 5.697, 5.487], [1.198, 1.757, 1.383], [3.47, 10.068, 4.894], [5.01, 3.614, 8.801]], "Y": [[5.409, 1.501, 3.333], [2.995, 7.37, 8.435], [1.605, 0.435, 7.237], [8.842, 9.913, 6.493], [4.37, 4.792, 5.505], [1.694, 3.316, 9.071], [10.815, 6.953, 2.952], [3.937, 10.061, 1.538]]}}, "structure_relaxed_by_dft": {"cubic_cell_side_angstrom": 10.906, "positions_angstrom": {"Al": [[9.162, 4.902, 4.584], [3.599, 2.125, 0.406]], "O": [[6.704, 1.134, 9.857], [1.891, 6.051, 1.586], [9.439, 8.024, 7.559], [1.741, 6.654, 3.979], [1.939, 4.218, 4.927], [4.546, 2.908, 1.722], [10.346, 8.518, 4.358], [6.558, 4.752, 2.17], [4.223, 4.749, 7.87], [1.246, 7.51, 10.244], [7.966, 6.151, 4.606], [9.103, 5.963, 9.421], [5.909, 0.377, 1.484], [6.971, 8.243, 6.014], [1.802, 1.013, 9.144], [5.535, 6.367, 5.775], [2.221, 5.369, 9.772], [10.44, 9.575, 10.203], [0.521, 2.376, 2.643], [3.942, 0.39, 10.461], [6.766, 6.822, 0.377], [2.608, 1.023, 1.597], [3.487, 8.006, 2.286], [4.724, 8.167, 7.6], [8.378, 10.769, 0.427], [3.977, 2.98, 9.788], [1.82, 2.886, 0.294], [8.498, 4.116, 0.436], [9.228, 4.942, 2.785], [3.953, 5.494, 3.359], [7.907, 2.631, 2.653], [5.995, 4.66, 9.829], [10.349, 3.58, 9.524], [0.864, 1.932, 5.171], [2.571, 2.691, 6.906], [2.069, 9.35, 5.152], [9.744, 0.943, 9.274], [10.783, 5.45, 0.363], [5.156, 3.568, 4.016], [10.876, 0.86, 0.707], [8.3, 2.67, 8.157], [2.589, 9.579, 8.506], [0.754, 10.77, 3.579], [7.446, 0.273, 7.468], [6.083, 9.461, 10.713], [4.581, 8.731, 4.955], [0.216, 8.427, 1.577], [4.828, 7.126, 9.999], [3.722, 0.216, 6.032], [7.341, 7.933, 8.979], [5.824, 2.624, 7.936], [8.729, 3.336, 5.096], [10.619, 5.772, 4.936], [10.826, 10.352, 6.121], [7.765, 5.977, 7.248], [0.131, 2.275, 7.448], [2.027, 9.797, 0.11], [3.954, 10.694, 3.502], [9.512, 1.078, 4.058], [2.413, 6.418, 6.419], [7.026, 1.191, 4.67], [4.47, 5.307, 1.051], [0.68, 4.613, 6.86]], "Si": [[9.829, 0.109, 10.645], [0.498, 9.637, 4.751], [1.197, 3.204, 6.165], [2.645, 10.662, 9.707], [6.293, 7.959, 10.178], [2.897, 6.616, 2.788], [0.696, 8.833, 0.14], [0.175, 1.346, 3.839], [8.508, 6.984, 8.322], [8.037, 4.134, 2.005], [7.048, 1.583, 8.301], [9.604, 4.779, 10.374], [5.293, 8.008, 6.165], [5.514, 5.803, 10.881], [1.38, 6.017, 0.056], [8.251, 2.083, 4.194], [4.935, 4.38, 2.469], [7.18, 6.574, 5.878], [9.828, 2.369, 8.515], [6.772, 0.054, 0.157], [1.274, 5.678, 5.486], [1.192, 1.767, 1.29], [3.572, 10.005, 4.911], [5.045, 3.749, 8.838]], "Y": [[5.379, 1.484, 3.362], [2.996, 7.206, 8.399], [1.808, 0.393, 7.003], [8.719, 9.754, 6.505], [4.052, 4.528, 5.664], [1.894, 3.358, 8.968], [10.647, 6.882, 2.923], [3.891, 9.954, 1.486]]}}, "run_times": ["melt and quench on the learned potential PET-MAD-S 1.6 (with VASP's single points, to correct its pressure), 6 runs (97 to 102 atoms): 4,576 to 4,898 s each on 4 vCPUs (Intel Xeon).", "r²SCAN+rVV10 relaxation in VASP, 6 runs (97 to 102 atoms): 256 to 807 s each on 16 vCPUs (AMD EPYC, Intel Xeon).", "r²SCAN response to a field in VASP, 4 runs (97 to 102 atoms): 977 to 2,430 s each on 16 vCPUs (AMD EPYC, Intel Xeon).", "r²SCAN+rVV10 force constants in VASP, 4 runs (97 to 102 atoms): 687 to 1,149 s each on 16 vCPUs (AMD EPYC).", "r²SCAN+rVV10 elastic constants in VASP, 6 runs (97 to 102 atoms): 641 to 1,449 s each on 16 vCPUs (AMD EPYC, Intel Xeon).", "HSE06 levels in VASP, 4 runs (97 to 102 atoms): 125 to 501 s each on 16 vCPUs (AMD EPYC, Intel Xeon).", "r²SCAN optical spectrum in VASP, 4 runs (97 to 102 atoms): 459 to 740 s each on 16 vCPUs (AMD EPYC)."]}